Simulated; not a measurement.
{"formula": "SmFeO3", "space_group": "Pnma", "property": "the paramagnet's gap, local moments and mass enhancement, from its d electrons' repulsion", "method": {"name": "DFT+DMFT, starting from the crystal as relaxed in r²SCAN+U (U = 2.5 eV on Fe)", "program": "w2dynamics 1.1.5; Quantum ESPRESSO 7.5; TRIQS 4.0.2", "settings": {"double_counting": "following", "kelvin": 600, "anion_u": true}, "run_in": "PBEsol+DMFT at 600 K", "by_quantity": ["band gap: PBEsol+DMFT at 600 K, paramagnetic"], "in_general": "Dynamical mean-field theory solves open d shells' density–density repulsion by quantum Monte Carlo, without magnetic order, spin–orbit coupling or correlations between atoms. It starts from DFT, with a fixed U lowering anions' p levels. U is from linear response (±0.5 eV), and J 70% of the atom's. Gaps are mostly within 1 eV of measurement (Fe₂O₃'s is nearly doubled), γ within about threefold. Some Mott insulators stay metallic. Its bands are r²SCAN's, or PBEsol's if that loop fails, lets a d count run away or loses a high spin. In our tests its gaps on r²SCAN's and PBEsol's bands differed by up to about 0.8 eV, either way. On r²SCAN's its γ was lower in 9 of 10 metals, typically by 15%, and so further below measurement in 8. On r²SCAN's bands over a third of the high-spin oxides of Mn, Fe and Co didn't settle, and so got no values. On PBEsol's, the fluoride MnF₂'s gap is 2 to 4 eV too narrow. Quantum ESPRESSO gives the bands and U. TRIQS gives the orbitals and lattice sums, and w2dynamics the Monte Carlo, which TRIQS repeats. Our own scripts run the loop, fit the self-energy, and derive gaps, masses and γ.", "caveats": ["A broad band may give none, though it holds many states. The gap is found from a self-energy that is continued from imaginary frequencies, so gaps that differ by under about 0.4 eV may differ only by noise.", "Hund's coupling, the double counting and the use of a U on anions were chosen here to suit measured gaps, masses and heat capacities, perhaps including this crystal's.", "Our PAW files hold the 4f electrons of Sm in the core, as those of a trivalent ion, so its 4f moments and levels are left out unless a method treats that shell by name."]}, "values": {"paramagnet's_state_by_DMFT_(insulator_semimetal_bad_metal_damped_metal_or_Fermi_liquid)": "insulator", "paramagnet's_gap_by_DMFT_in_eV": 3.1, "magnetic_ions'_share_of_the_states_at_the_poorer_edge_of_the_gap_by_DMFT_taken_as_0_if_there_is_no_gap_or_a_wide_band_sets_it_in_%": 40, "mass_enhancement_by_DMFT": null, "electronic_heat_capacity_coefficient_γ_by_DMFT_per_formula_unit_in_mJ/(mol_K²)": null, "paramagnet's_largest_lasting_local_moment_along_one_axis_by_DMFT_in_μB": 4.7, "largest_instantaneous_local_moment_along_one_axis_by_DMFT_in_μB": 4.68}, "structure": {"cell": {"a": 5.626, "b": 7.716, "c": 5.384}, "sites": [["Sm", "4c", 0.061, 0.25, 0.5157], ["Fe", "4a", 0, 0, 0], ["O", "4c", 0.4697, 0.25, 0.4024], ["O", "8d", 0.2012, 0.5512, 0.3]], "relaxed_in": "r²SCAN+U (U = 2.5 eV on Fe)", "starting_structure": "a measured one from the Crystallography Open Database"}, "notes_on_the_results": {"notes": ["The paramagnet is an insulator, with a gap of 3.1 eV, where the bands have none. In their nearest 0.5 eV, the main bodies of states are 40% Fe d on the filled side and 92% Fe d on the empty one.", "Fe's d shell holds 5.31 electrons with its share of the bonds (6.16 in the bands), and that number fluctuates by ±0.52. Electrons in each orbital, lowest level first: t₂g 1.03; t₂g 1.03; t₂g 1.03; eg 1.11; eg 1.11.", "Fe's moment is 4.68 μB at any instant, as a root mean square along one axis, and 4.65 μB of that lasts rather than being screened. Its d states peak at about −2.5, +2.0 and +2.6 eV from the middle of the gap. Peaks that lie over 1 eV away are rough, and may merge. A broad band may give none, though it holds many states. The gap is found from a self-energy that is continued from imaginary frequencies, so gaps that differ by under about 0.4 eV may differ only by noise."]}, "run_times": {"this_calculation": ["Quantum ESPRESSO, DFPT@PBEsol linear-response Hubbard U with its ground state (20 atoms, 1 perturbed atom, coarse k- and q-meshes): 26 min on 16 vCPUs (Intel Xeon)."]}}